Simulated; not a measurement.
{"fragment": "Al(CH3)2ClF", "formula": "AlC2H6ClF", "face": "IrAl(110)", "about": "Part of a network of reactions for the thermal atomic layer deposition of IrAl on itself. The slab was cut from the crystal at rev-vdW-DF2's lattice (a = 3.006 Å), and is 6.5 Å thick, with its lowest 50% of atoms held and Al and Ir outermost. In rev-vdW-DF2 it had the lowest surface energy, by only 1 to 3%, of 8 endings of 5 low-index faces that aren't polar, each in its smallest cell, at chemical potentials midway between those of the film's equilibria with its two neighbouring solids. In rev-vdW-DF2's tests of this slab with Cl, CO and an adatom, a finer k-mesh than the energies' moved an energy of adsorption by up to 0.04 eV (2.2%), a wider cell (where the site was the same) by 0.02 eV (1.0%), and more held layers by 0.08 eV (4.1%), where the percentages are of those energies' mean size.", "method": "Plane-wave PAW DFT. rev-vdW-DF2 made the structures and vibrations, from starts that learned potentials proposed, and r²SCAN+rVV10, optB88-vdW and RPBE are single points on those structures. optB88-vdW is close kin to rev-vdW-DF2, so their agreement shows little, and RPBE has no dispersion, so it binds large fragments too weakly. A star marks what is adsorbed. Each fragment is alone in its cell on a clean face, where a film that grows is crowded and rough. Energies are electronic, with no zero-point energy unless they say so. The slab is Al32Ir32, with its lowest 32 atoms held, in a cell of 1.02 nm² by 25 Å, with a dipole correction. Its k-mesh is 2×2 shifted for structures and 3×3 for energies, which are extrapolated from a Gaussian smearing of 0.2 eV. Each energy had a search for lower electronic states. rev-vdW-DF2's also tested for a magnet, and the other methods have spin only where it found one. Free molecules and solids were relaxed in rev-vdW-DF2 too, in cells and meshes of their own, and each method has one cutoff for them and the slab. Atoms count as bonded within 1.22 times the sum of their covalent radii plus 0.1 Å, and hollows of different stacking aren't told apart. Wavenumbers are with the slab held still, so by the reduced mass the stretch of a bond to one of its atoms is too low, by up to about half where that atom is much the lighter.", "search": "The learned potential PET-MAD relaxed 112 starts, which were made by docking it at random sites. It then tried 96 changes to the lowest. Another learned potential relaxed 144 more starts. DFT relaxed 5 of the proposed structures.", "known_errors": ["Against 9 binding energies of H, O and small molecules on Ru, Rh and Ir, derived from measurements, the mean absolute error was 0.33 eV (29% of the mean size) in rev-vdW-DF2, 0.49 (43%) in r²SCAN+rVV10, 0.33 (29%) in optB88-vdW and 0.29 (25%) in RPBE. In rev-vdW-DF2, all of them were too strong. RPBE's error is mostly that of NH₃ and two alkanes, which it binds too weakly or not at all. In rev-vdW-DF2, 7 differences between them of over 0.2 eV (0.61 on average) were 25% off, and 100% had the right sign. So rev-vdW-DF2 missed our pass mark (0.2 eV and 25%, with differences under 50% off and 85% right in sign). Trends between faces are barely tested. No measured case had a halogen, a precursor or a large ligand, or was on Mo or a compound.", "In all 26 whole reactions that were checked against tabulated enthalpies (of metal halides, carbonyls and RuO₄), all four methods put the way from the gaseous precursor to the film too far uphill, by a mean 1.6 to 1.9 eV a molecule (47% to 57% of the mean size). Their spread doesn't show this error, and how it's shared among the steps is unknown.", "A random 75 early fragments were searched again, about three times as hard and from another seed. In rev-vdW-DF2 that found a state over 0.1 eV lower (3% of a mean formation energy) in 6 of them, by at most 0.8 eV. The larger ones among them had had about 50 to 65 starts on PET-MAD, where later ones have 112."], "first_starts_that_became_something_else_on_PET-MAD": {"Al(CH3)2F* + Cl*": 41, "Al(CH3)ClF* + CH3*": 12, "Al(CH3)F* + CH3* + Cl*": 4, "Al(CH3)2Cl* + F*": 4}, "formation_energy_eV": {"reaction": "Al(solid) + 2 CH4(g) + HCl(g) + HF(g) → Al(CH3)2ClF* + 2 H2(g)", "rev-vdW-DF2": -2.78, "r²SCAN+rVV10": -3.16, "optB88-vdW": -2.94, "RPBE": -1.17, "range": "1.99 eV, 79% of their mean size (0.38 eV without RPBE)", "signs": "agree"}, "in_rev-vdW-DF2": {"bonded": "Al to 2 Al and 2 Ir; C to 1 Ir (×2); Cl to 1 Al", "bonds_to_the_slab_Å": {"Al1–Ir(s)": [2.54, 2.54], "Al1–Al(s)": [2.84, 3.04], "C2–Ir(s)": [2.24], "C6–Ir(s)": [2.24], "Cl10–Al(s)": [2.64]}, "own_bonds_Å": {"Al1–C2": 2.46, "Al1–C6": 2.45, "Al1–Cl10": 2.23, "Al1–F11": 1.68}, "bader_charge_e": 0.11, "bader_charges_e": {"Al1": 2.31, "C2": -0.32, "C6": -0.32, "Cl10": -0.83, "F11": -0.87}, "work_function_eV": {"clean": 5.22, "with_it": 5.32}, "d_band_centre_of_the_bonded_atoms_when_clean_eV": -1.69, "largest_move_of_a_slab_atom_Å": 0.26, "wavenumbers_cm-1": "61 70 78 121 128 158 162 174 179 243 257 275 295 391 399 400 738 739 772 779 783 1231 1234 1389 1392 1423 1424 2825 2828 2920 2920 3013 3014", "poses_and_their_eV_above_it_on_the_structures_mesh": [["Al to 2 Al and 2 Ir; C to 1 Ir (×2); Cl to 1 Al", 0.0], ["Al to 1 Al and 1 Ir; C to 1 Al and 1 Ir; H to 1 Al; Cl to 1 Ir; F to 1 Al", 0.04]], "structure_Å": "Al1 0.00 0.00 1.97; C2 -1.19 -2.15 2.06; H3 -1.61 -1.44 2.79; H4 -0.31 -2.63 2.51; H5 -1.98 -2.92 1.99; C6 1.62 1.84 2.06; H7 2.37 1.17 2.51; H8 0.81 1.99 2.80; H9 2.09 2.84 1.99; Cl10 -1.71 1.20 2.74; F11 0.94 -0.67 3.19; Al(s) 1.84 -1.30 -0.06; Al(s) -1.74 1.23 0.10; Ir(s) 0.99 1.26 0.00; Ir(s) -0.86 -1.35 0.00"}, "doubts": ["Some of these results are doubtful; see the notes after them."], "notes_on_the_results": {"doubts": ["In DFT 1 of its 5 starts didn't stay whole, and the lowest of those became Al(CH3)ClF* + CH3*, so this minimum may be a high and short-lived one, whose energy is no guide to how strongly the face binds it."]}, "run_times": ["a search for a fragment's poses with the learned potential PET-MAD (75 atoms): 566 s on 16 vCPUs (AMD EPYC).", "relaxations with a learned potential, and not DFT (75 atoms): 33 s on one shared H100.", "rev-vdW-DF2 relaxation of a slab, 6 runs (64 to 75 atoms): 18 to 124 s each on 16 vCPUs (AMD EPYC, Intel Xeon).", "rev-vdW-DF2 single point on a slab, with a search for lower electronic states, 4 runs (64 to 75 atoms): 13 to 813 s each on 16 vCPUs (AMD EPYC, Intel Xeon).", "r²SCAN+rVV10 single point on a slab, with a search for lower electronic states, 2 runs (64 to 75 atoms): 79 to 101 s each on 16 vCPUs (AMD EPYC).", "optB88-vdW single point on a slab, with a search for lower electronic states, 2 runs (64 to 75 atoms): 30 to 37 s each on 16 vCPUs (AMD EPYC).", "RPBE single point on a slab, with a search for lower electronic states, 2 runs (64 to 75 atoms): 19 to 25 s each on 16 vCPUs (AMD EPYC).", "rev-vdW-DF2 force constants of an adsorbate by finite differences in the DFT code, 2 runs (75 atoms): 381 to 475 s each on 16 vCPUs (AMD EPYC)."]}